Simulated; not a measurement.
{"material": "amorphous Hf₈₄Al₁₆ oxide", "family": "amorphous high-κ oxides", "design": {"base": "Hf", "second": "Al", "second_percent": 16, "third": null, "third_percent": 0, "fourth": null, "fourth_percent": 0, "nitrogen": 0}, "nominal_atomic_percent": {"Al": 5.48, "Hf": 28.77, "O": 65.75}, "method": "One cell of this glass, which learned potentials quenched from the melt and DFT then relaxed. One cell's values scatter about the glass's. Springs kept the hot anions from pairing. So fast a quench leaves more disorder than a real glass has, and the composition may really crystallise or unmix. VASP then calculated the cells in r²SCAN+rVV10 at one k-point, without spin. A cell counts as relaxed if no force is over 0.15 eV/Å. A learned potential proposes how the ions follow a strain or a field, and directions in which it slides are pinned. That can leave one cell's modulus a fifth too high. The moduli are Voigt's averages, an upper bound. Neighbours are counted within 1.32 times the cation's usual distance to its three nearest anions, and their means are over the cations. The mean bond length averages each kind of bond's median. The formation energy is from the elements' crystals and molecules, whose runs had their own cutoff and k-meshes, with no correction. The electrons' responses are plain r²SCAN's. The spectrum is of independent electrons on a finer mesh, with the empty bands raised by HSE06's shift. Tauc's line is fitted where α is 30,000 to 200,000 per cm, and no gap is given where it ends well below the cells' lowest transitions. The index is at 633 nm, from ε∞ in a finite field, with that spectrum's dispersion.", "check_against_measurements": {"summary": "Against measurements on dense films and bulk glasses of oxides and oxynitrides, this method's mean error, and its root-mean-square error in a change, were: density 1% low and 5% (45 cases); Young's modulus 18% low and 21% (29 cases); index 1% high and 3% (34 cases); dielectric constant κ 3% low and 37% (76 cases); Tauc gap 13% low and 23% (31 cases, and 1 with no value). Over amorphous materials of all sorts, they were 1% high and 2% for 50 bond lengths, and 1% high and 13% for 53 coordination numbers. No formation energy or thermal conductivity was compared.", "properties": {"density": {"bar": "met", "least_change_taken_as_resolved": "12%"}, "Young's modulus": {"bar": "missed, with an error in a change of 21% (23% among films), against a bar of 11% and 64% for predicting no change", "least_change_taken_as_resolved": "26%"}, "refractive index": {"bar": "missed, with an error in a change of 4.1% among films, against a bar of 3.5% and 19% for predicting no change", "least_change_taken_as_resolved": "7%"}, "dielectric constant κ": {"bar": "missed, with an error in a change of 37% (45% among films), against a bar of 15% and 90% for predicting no change", "least_change_taken_as_resolved": "57%"}, "Tauc gap": {"bar": "missed, with an error in a change of 23%, against a bar of 9% and 39% for predicting no change", "least_change_taken_as_resolved": "26%"}, "mean bond length": {"bar": "missed, with an error in a change of 2.7% among films, against a bar of 2% and 22% for predicting no change", "least_change_taken_as_resolved": "4%"}, "mean coordination number": {"bar": "missed, with an error in a change of 13% (15% among films), against a bar of 10% and 69% for predicting no change", "least_change_taken_as_resolved": "17%"}}}, "atoms_in_the_cell": {"Al": 6, "Hf": 29, "O": 67}, "density_g_per_cm3": 8.874, "youngs_modulus_gpa": 185.082, "mean_coordination": 6.429, "mean_bond_length_angstrom": 2.086, "formation_energy_ev_per_atom": -3.675, "static_dielectric_constant": 16.604, "refractive_index": 2.056, "tauc_gap_ev": 5.412, "bulk_modulus_gpa": 153.552, "shear_modulus_gpa": 71.234, "electronic_dielectric_constant": 4.11, "hse06_gap_between_levels_at_gamma_ev": 5.099, "failures": [], "structure_from_the_learned_potential": {"cubic_cell_side_angstrom": 10.649, "positions_angstrom": {"Al": [[9.103, 4.243, 8.338], [3.339, 0.035, 6.197], [1.828, 5.477, 8.477], [4.65, 2.959, 2.258], [6.194, 9.572, 10.349], [3.168, 0.289, 3.435]], "Hf": [[8.075, 1.909, 2.168], [0.641, 2.242, 7.149], [2.319, 7.762, 5.319], [3.262, 3.05, 5.214], [6.128, 4.507, 7.532], [10.062, 5.216, 0.744], [9.972, 7.588, 3.623], [9.891, 7.536, 7.013], [3.397, 2.745, 8.583], [0.718, 4.904, 5.549], [4.418, 8.35, 1.751], [8.285, 4.783, 4.558], [1.473, 7.635, 10.458], [9.438, 9.242, 0.966], [10.575, 10.524, 4.426], [7.145, 9.612, 3.392], [6.698, 9.935, 7.217], [6.483, 2.162, 9.955], [0.674, 10.25, 8.462], [2.671, 5.421, 2.841], [6.339, 2.212, 4.994], [0.636, 2.726, 2.972], [10.32, 1.937, 10.399], [7.177, 6.527, 2.0], [2.825, 0.558, 0.484], [7.472, 7.145, 9.136], [3.844, 8.694, 8.422], [4.345, 5.484, 10.374], [5.467, 7.197, 5.064]], "O": [[8.435, 10.576, 1.973], [0.337, 8.488, 5.451], [9.723, 3.155, 1.557], [4.408, 9.165, 10.406], [9.691, 1.462, 3.607], [4.949, 3.352, 3.992], [6.672, 5.798, 3.824], [2.901, 9.618, 4.757], [3.022, 6.854, 9.071], [6.191, 2.593, 1.283], [6.709, 0.895, 3.551], [8.84, 9.299, 4.514], [4.139, 1.088, 4.848], [4.188, 1.454, 9.959], [7.296, 3.76, 6.015], [6.295, 9.003, 5.38], [3.957, 7.543, 6.487], [2.734, 1.629, 6.856], [5.553, 6.844, 0.791], [1.913, 3.997, 7.399], [10.174, 4.149, 4.117], [10.474, 10.445, 10.436], [2.986, 9.755, 2.017], [2.904, 6.877, 1.081], [0.101, 8.359, 8.696], [0.103, 9.247, 2.762], [9.96, 1.342, 8.436], [3.672, 7.16, 3.737], [8.135, 5.97, 0.18], [1.051, 4.817, 1.836], [3.861, 1.37, 2.077], [9.039, 5.785, 2.643], [5.128, 3.672, 9.339], [10.071, 3.853, 9.745], [7.024, 1.007, 6.417], [5.944, 8.491, 8.658], [9.459, 6.347, 5.368], [0.321, 0.369, 6.396], [7.585, 3.21, 3.599], [1.183, 2.869, 5.219], [10.024, 3.864, 6.892], [5.866, 5.934, 9.036], [7.835, 8.697, 10.426], [8.257, 8.542, 7.564], [0.669, 5.965, 9.761], [4.213, 4.561, 1.547], [1.11, 6.545, 3.962], [5.985, 9.736, 1.497], [5.901, 7.982, 3.134], [8.304, 1.746, 0.085], [2.288, 9.509, 7.279], [8.861, 6.009, 8.12], [6.562, 0.286, 9.249], [2.613, 3.374, 3.195], [1.13, 6.437, 6.973], [2.749, 5.078, 5.04], [2.152, 9.532, 9.817], [4.655, 3.329, 6.799], [1.631, 1.597, 9.116], [6.387, 6.17, 6.464], [1.261, 1.741, 1.083], [10.533, 7.413, 1.025], [4.669, 10.232, 7.283], [1.526, 0.902, 3.641], [8.3, 8.106, 2.383], [2.773, 4.383, 9.632], [7.537, 3.495, 8.658]]}}, "structure_relaxed_by_dft": {"cubic_cell_side_angstrom": 10.625, "positions_angstrom": {"Al": [[9.079, 4.238, 8.318], [3.329, 0.034, 6.18], [1.815, 5.459, 8.454], [4.62, 2.958, 2.26], [6.182, 9.549, 10.334], [3.162, 0.286, 3.421]], "Hf": [[8.046, 1.899, 2.172], [0.627, 2.242, 7.121], [2.32, 7.729, 5.306], [3.252, 3.052, 5.206], [6.119, 4.496, 7.518], [10.026, 5.19, 0.745], [9.958, 7.559, 3.603], [9.865, 7.525, 6.989], [3.38, 2.738, 8.559], [0.712, 4.904, 5.522], [4.4, 8.323, 1.748], [8.262, 4.78, 4.55], [1.448, 7.619, 10.418], [9.418, 9.221, 0.971], [10.561, 10.491, 4.417], [7.133, 9.587, 3.397], [6.692, 9.929, 7.216], [6.456, 2.155, 9.943], [0.671, 10.229, 8.436], [2.664, 5.415, 2.817], [6.327, 2.216, 4.99], [0.636, 2.714, 2.963], [10.291, 1.922, 10.388], [7.153, 6.515, 1.992], [2.832, 0.546, 0.469], [7.449, 7.13, 9.112], [3.837, 8.678, 8.401], [4.323, 5.474, 10.337], [5.463, 7.183, 5.052]], "O": [[8.429, 10.55, 1.982], [0.346, 8.465, 5.426], [9.691, 3.148, 1.552], [4.394, 9.163, 10.391], [9.67, 1.461, 3.604], [4.94, 3.358, 3.989], [6.643, 5.789, 3.817], [2.903, 9.59, 4.74], [3.005, 6.833, 9.043], [6.167, 2.594, 1.291], [6.692, 0.891, 3.55], [8.829, 9.265, 4.515], [4.13, 1.091, 4.835], [4.201, 1.45, 9.933], [7.29, 3.757, 6.016], [6.288, 8.986, 5.374], [3.957, 7.519, 6.477], [2.718, 1.626, 6.83], [5.537, 6.835, 0.773], [1.914, 3.989, 7.37], [10.147, 4.139, 4.099], [10.462, 10.415, 10.415], [2.968, 9.728, 2.011], [2.894, 6.857, 1.07], [0.105, 8.325, 8.684], [0.108, 9.222, 2.752], [9.944, 1.335, 8.418], [3.665, 7.146, 3.714], [8.109, 5.946, 0.172], [1.043, 4.807, 1.827], [3.848, 1.364, 2.066], [9.001, 5.761, 2.636], [5.107, 3.672, 9.318], [10.048, 3.832, 9.715], [7.016, 1.032, 6.43], [5.926, 8.477, 8.648], [9.446, 6.332, 5.35], [0.325, 0.359, 6.383], [7.565, 3.206, 3.6], [1.177, 2.869, 5.197], [10.002, 3.867, 6.873], [5.841, 5.928, 9.006], [7.814, 8.668, 10.415], [8.249, 8.547, 7.563], [0.654, 5.938, 9.738], [4.212, 4.557, 1.535], [1.112, 6.524, 3.948], [5.979, 9.713, 1.5], [5.888, 7.964, 3.126], [8.275, 1.73, 0.09], [2.281, 9.486, 7.254], [8.839, 5.997, 8.09], [6.562, 0.281, 9.226], [2.619, 3.371, 3.18], [1.124, 6.424, 6.963], [2.749, 5.081, 5.024], [2.15, 9.507, 9.789], [4.651, 3.311, 6.784], [1.639, 1.573, 9.098], [6.403, 6.171, 6.454], [1.259, 1.737, 1.084], [10.502, 7.388, 1.035], [4.66, 10.209, 7.26], [1.528, 0.902, 3.642], [8.284, 8.088, 2.383], [2.75, 4.365, 9.611], [7.518, 3.488, 8.652]]}}, "run_times": ["melt and quench on the learned potential PET-MAD-S 1.6, 6 runs (97 to 102 atoms): 5,313 to 7,528 s each on 4 vCPUs (AMD EPYC).", "r²SCAN+rVV10 relaxation in VASP, 6 runs (97 to 102 atoms): 272 to 579 s each on 16 vCPUs (AMD EPYC, Intel Xeon).", "r²SCAN response to a field in VASP, 4 runs (97 to 102 atoms): 830 to 1,444 s each on 16 vCPUs (AMD EPYC, Intel Xeon).", "r²SCAN+rVV10 force constants in VASP, 4 runs (97 to 102 atoms): 599 to 1,129 s each on 16 vCPUs (AMD EPYC, Intel Xeon).", "r²SCAN+rVV10 elastic constants in VASP, 6 runs (97 to 102 atoms): 752 to 1,964 s each on 16 vCPUs (AMD EPYC, Intel Xeon).", "HSE06 levels in VASP, 4 runs (97 to 102 atoms): 169 to 266 s each on 16 vCPUs (AMD EPYC, Intel Xeon).", "r²SCAN optical spectrum in VASP, 4 runs (97 to 102 atoms): 499 to 697 s each on 16 vCPUs (Intel Xeon)."]}